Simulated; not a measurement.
{"formula": "Pb4SnSe5", "space_group": "R-3m", "property": "Mössbauer parameters", "of": {"nucleus": "119Sn"}, "method": {"name": "r²SCAN+rVV10", "program": "dft", "known_error": "In our tests its isomer shifts missed 27 measured ones by 0.12 mm/s on average, and its splittings were typically a quarter off, and too large for tin(II)."}, "notes": ["The parameters are for atoms at rest. Velocities are for the γ ray of 23.87 keV. The splitting has the sign of eQVzz, for the excited level's tabulated quadrupole moment Q of −132 mb (Stone, IAEA, INDC(NDS)-0833, 2021).", "The isomer shift is against CaSnO₃ or SnO₂, from the density at the nucleus by a straight line that is fitted to the measured shifts of 27 sites. How well it ranks similar crystals hasn't been tested.", "Spin–orbit coupling is left out, which can move the gradients at and beside Pb and Sn. In our tests it moved some heavy elements' by next to nothing, and Bi's in Bi₂Se₃ by over half.", "The remaining notes are on the crystal's structure and ground state.", "The ground state's two gaps alone don't show whether spin–orbit coupling has inverted the bands.", "Without spin–orbit coupling, the gap in r²SCAN+rVV10 of a compound of Pb, Bi or Po can be far wider than the real one, as it is in PbTe and Bi₂Te₃.", "With spin–orbit coupling a gap in r²SCAN+rVV10 is usually too narrow, unless the bands are inverted, so it needn't be nearer the real one than the gap without."], "values": {"sites": {"Sn": {"isomer_shift_mm_per_s": 3.78, "quadrupole_splitting_mm_per_s": -0.02, "Vzz_1e21_V_per_m2": 0.29, "asymmetry": 0, "Vzz_axis": "along c"}}}, "structure": {"cell": {"a": 4.319, "c": 52.948}, "sites": [["Pb", "6c", 0, 0, 0.2004], ["Pb", "6c", 0, 0, 0.399], ["Sn", "3a", 0, 0, 0], ["Se", "3b", 0, 0, 0.5], ["Se", "6c", 0, 0, 0.0993], ["Se", "6c", 0, 0, 0.3016]], "relaxed_in": "r²SCAN+rVV10", "starting_structure": "a calculated one from the Materials Project"}, "ground_state": {"method": "r²SCAN+rVV10", "program": "dft", "energy_above_hull_meV_per_atom": 10, "magnetic_order": "none"}, "notes_on_the_results": {"notes": ["By Löwdin's projections, Sn's valence shell holds 1.90 s and 1.69 p electrons, of which the p orbital along the axis of Vzz holds 0.56 electrons, and the two across it 0.57 each on average. These counts move charge from anions to cations, so they compare only between sites with like neighbours, and to about 0.03 electron. In our tests an imbalance of under 0.2 electron followed the gradient poorly. In a few test crystals an s electron was worth about +3.6 mm/s of shift, and a p electron −0.4."]}, "run_times": {"this_property": ["r²SCAN+rVV10 single point with electric field gradients (10 atoms, 169 k-points): 33 s on 4 vCPUs (Intel Xeon).", "r²SCAN+rVV10 single point (10 atoms, 169 k-points): 41 s on 4 vCPUs (Intel Xeon).", "Together these used 4.9 vCPU-minutes."]}}